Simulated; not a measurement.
{"formula": "Cs(NH3)NH2", "space_group": "Pnma", "property": "point defect", "of": {"defect": "Cs vacancy"}, "method": {"name": "r²SCAN supercell at one k-point, searched from several starting structures in PBEsol, corrected for its size, and set against HSE06's band edges", "program": "VASP 6.6.1, with our DFT code for the band edges and the permittivity, and pydefect 0.10.1 for the correction", "known_error": "This sort of defect wasn't checked systematically, but donors' levels deeper than 0.1 eV were 0.4 eV from measured ones on average, and anion vacancies' 0.6 eV, and localised holes were up to 0.8 eV too deep; formation energies were 0.5 eV off for Schottky and Frenkel pairs, nearly all in halides, and a like calculation of neutral oxygen vacancies was 0.8 eV off."}, "notes": ["Charges from +1 to −1 were calculated, in a supercell of 128 atoms whose images lie 12.2 Å apart. There, at one mean-value k-point, away from Γ, VASP relaxed five defect structures with PBEsol, and then, with r²SCAN, the best at each charge that the defect held. A relaxation stops, often at its first step in the second functional, once it is predicted to gain under 4 meV more in the first or 8 meV in the second, and that gain is counted. One that runs out of steps may have up to 50 meV left. The size correction (after Kumagai and Oba) uses a static permittivity of 5.5 to 9.7 by axis.", "The remaining notes are on the crystal's structure and ground state.", "The gap in r²SCAN is typically 20 to 30% too narrow, by our tests."], "caution": "Some of these results are doubtful; see the notes after them.", "structure": {"cell": {"a": 7.167, "b": 5.336, "c": 9.915}, "sites": [["Cs", "4c", 0.2205, 0.25, 0.071], ["N", "4c", 0.1426, 0.25, 0.376], ["N", "4c", 0.4945, 0.25, 0.7398], ["H", "4c", 0.1252, 0.25, 0.4784], ["H", "4c", 0.1362, 0.25, 0.756], ["H", "4c", 0.2849, 0.25, 0.3667], ["H", "8d", 0.0488, 0.5933, 0.2928]], "relaxed_in": "r²SCAN", "starting_structure": "a calculated one from the Materials Project"}, "values": {"host_band_gap_eV": 3.93, "stable_charges": [0, -1], "further_charges_may_be_stable": true, "transition_levels": [{"charges": "0/-1", "above_valence_band_eV": 1.65, "below_conduction_band_eV": 2.28, "kind": "hole localised at the defect"}], "formation_energy_with_fermi_level_at_valence_band_top_eV": {"0": 2.08, "-1": 3.73}, "formation_energy_with_fermi_level_in_mid_gap_eV": 1.76, "growth_for_these_energies": {"chemical_potentials_from_elements_at_0_K_eV": {"Cs": -0.42}, "in_equilibrium_with": ["solid Cs₃(NH₃)₂(NH₂)₃ (structure by analogy)", "solid Cs₃(NH₃)₄H₃ (structure by analogy)"]}, "unpaired_electrons": {"0": 1, "-1": 0}, "capture_of_a_carrier": {"charge_before": 0, "captures": "electron", "zero_phonon_line_eV": 2.28, "relaxation_energy_eV": 1.11, "mean_phonon_energy_meV": 79, "huang_rhys_factor": null, "classical_barrier_to_nonradiative_capture_eV": 0.3, "emission_peak_if_radiative_eV": 1.17, "emission_width_at_300_K_eV": 0.73}}, "ground_state": {"method": "r²SCAN", "program": "our DFT code", "energy_above_hull_meV_per_atom": 0, "magnetic_order": "none"}, "notes_on_the_results": {"notes": ["Aligned by the mean electrostatic potential, HSE06's valence-band top lies 0.62 eV below r²SCAN's, and its conduction-band bottom 0.17 eV above r²SCAN's, whose gap is 3.14 eV with the supercell's settings. Unless it is said below, a deep level stays put while those edges move, so its depth changes by that edge's shift.", "At the level (0/−1) the hole is localised on a single N (one with 3 Cs and 2 H neighbours). Its energy is taken from the orbital that it empties, in the distorted cell with that orbital filled, since r²SCAN would spread it out, and moves with the valence-band top from r²SCAN to HSE06. It isn't known whether the defect can turn positive, since no starting structure put a second hole into the first one's distortion.", "At a charge of −1, its 16 nearest H (at first 2.94 to 3.40 Å away) move by up to 0.4 Å inwards, and its 7 nearest N (at first 3.07 to 3.51 Å away) move about 0.1 Å outwards. At a charge of 0 the defect has the localised hole. 88% of its orbital is on one N. The N's 2 bonds to H, of 1.03 Å, hardly change, and its 3 bonds to Cs, of 2.95 to 3.45 Å, lengthen by between 0.28 and 0.84 Å. The N moves 0.48 Å relative to those neighbours.", "By these energies the crystal can't form from H₂ and N₂ at 1000 K and 1 bar (−0.71 eV for H and −1.03 eV for N), so the growth that needs the least of those gases is taken, whether or not it is the best.", "At a charge of 0 the defect can capture an electron from the conduction-band bottom, which frees 2.28 eV. The atoms then move, by 5.8 amu^½ Å in mass-weighted distance, and give 1.11 eV to phonons, so the emission peaks at 1.17 eV. Of that relaxation, 0.36 eV is the correction for the cell's size, mostly for the ions' polarisation beyond it. The motion and its forces are only those within the cell. By the forces that set off that motion, the phonons' mean energy is 79 meV, and so the Huang–Rhys factor is 14. That makes the band 0.70 eV wide at half its height in the cold, and 0.73 eV at 300 K. The two states' parabolas cross 0.30 eV up, which is the classical barrier to capture without light. Any error in HSE06's gap passes into these energies. Stiff modes rule the phonons' mean energy, and far softer ones the atoms' motion, so that Huang–Rhys factor can't be trusted. In our tests in GaN, this method's emission peaks were 0.15 to 0.9 eV too low.", "By this method a hole also traps itself in the perfect crystal, by 0.73 eV, so no more than the rest of its depth binds it to the defect.", "With the Fermi level less than 0.20 eV below the conduction-band bottom its energy is below zero, so it would form until it had pushed the Fermi level back.", "HSE06 often makes so wide a gap too narrow, by a few tenths of an eV or, in the widest, by over 2 eV, so levels may lie further from one edge or both than is given, and one just inside the true gap may be missed. The edges' error also passes into the formation energies of charged states, and of those with a shallow or localised carrier.", "The remaining notes are on the crystal's structure and ground state.", "Learned potentials relaxed some other structures of this formula and put them higher, and DFT didn't calculate them, so one may still be lower."]}, "run_times": {"this_property": ["Our DFT code, r²SCAN single point (32 atoms, 36 k-points): 10 s on 4 vCPUs (Intel Xeon).", "Our DFT code, HSE06 single point with band energies (32 atoms, 18 k-points, bands at 2 k-points): 38 s on 16 vCPUs (AMD EPYC).", "Our DFT code, r²SCAN single point with band energies (32 atoms, 64 k-points, bands at 4 k-points): 4 s on 16 vCPUs (AMD EPYC).", "Our DFT code, r²SCAN DFPT Γ-point phonons, permittivity and Born charges with their ground state (32 atoms, 36 k-points, further k-points of its own for the field's response): 45 s on 16 vCPUs (AMD EPYC).", "pydefect, finite-size charge corrections, 14 runs: 2 to 4 s each on 4 vCPUs, summing to 33 s.", "Its runs, timed or not, include those on the perfect crystal, and any on an element, but not those behind its hull of competing phases."]}}